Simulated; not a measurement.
{"material": "PdTeI", "space_group": "P4_2/mmc (131)", "method": "Plane-wave PAW DFT in our DFT code, on a perfect, fully ordered crystal, which may really be disordered, or stable only at another pressure or temperature. The main method, r²SCAN, relaxed it at 0 K within its space group, and searched its primitive cell for a lower electronic or magnetic state. Its Fermi surface is in r²SCAN, PBEsol, LAK (the meta-GGA of Lebeda, Aschebrock and Kümmel), HSE06 and r²SCAN with spin–orbit coupling, all from that structure and any moments, with no further search. Spin–orbit coupling is left out unless it's named. The interpolated bands were cut into sheets at a row of energies, for a thermal mean at 295 K, and Chambers's formula was summed over the electrons' semiclassical orbits on them, without magnetic breakdown. Except in any section on phonons, the scattering isn't calculated. Every state is assumed to have either the same mean free path λ or the same relaxation time, whose size then cancels from the weak-field Hall coefficient. The Hall tensors for assumed scattering in r²SCAN, PBEsol, LAK, HSE06 and r²SCAN with spin–orbit coupling, at 295 and 0 K, and any bands' parts of them, come instead from further runs, in which our own code summed the weak-field limit of Chambers's formula over the sheets' triangles, with no orbits. Those sheets were cut at the usual accuracy.", "definitions": "The Hall tensor R is that of E = (R B) × J, and is negative for electrons. Its mean is a third of its trace. The Hall density is 1/|eR|, from that mean, and counts the carriers only for a single round pocket. ρλ is the resistivity times an equal path, and its mean is that of the mean conductivity. The Hall mobility is the size of the mean R over the mean resistivity, so in an anisotropic metal it mixes directions. It's left out where the anisotropy is extreme, or puts it above the mobility for every choice of axes. The ballistic conductance is per area of the named plane. x lies along a, y in the plane of a and b, and z at right angles to both.", "tests": "Our tests, as shares of a Hall tensor's largest component (or of 0.5e-10 m³/C, if that is more), for assumed scattering: in the main method, finer meshes and sheets moved about 4,000 metals' tensors at 0 K by a median 0.3%, about one in 100 by over 10%, and the worst by 56%. Our own sum over the triangles stands in for the orbits where the usual sheets failed, where ρλ differs over tenfold between directions, or where the tensors at 0 and 295 K lie very far apart. In PBEsol, VASP with BoltzTraP2 repeated 131 cells of up to 8 atoms within a median 2.5% for equal paths and 5% for equal times, though a tenth were over about 20% off, and the worst 73%. The finer settings moved the mean transverse magnetoresistance at 100 T nm by a median 0.3% of itself and up to 20%, where it's over 0.001%. HSE06's k-mesh is twice as coarse as the others', and neither it nor the phonons' meshes were tested.", "lab_check": "Our Hall coefficients missed their lab check, which was fixed beforehand for equal paths. In 15 nonmagnetic compounds at room temperature, two of them silicides and none an aluminide, the main method's differed from the measured ones by a median 59%, with one sign wrong, and 5 of 14 elements' signs were wrong too. For equal times the compounds' differed by 57%, with no sign wrong. With the phonons' own scattering they differed by 39%, with no sign wrong, in the 14 that gave a value. Most of the measurements are of films or were read off figures, and three doubtful ones were left out. Other studies of three of our worst misses, which we looked for only afterwards, differ from those used by up to tenfold and lie nearer to ours, so these figures may overstate our errors up to twofold.", "doubts": ["Dispersion may matter to its structure, and was left out, so any weakly bound layers or chains may lie too far apart.", "Some of these results are doubtful; see the notes after them."], "with_the_phonons'_scattering": "Its phonons weren't calculated, so its stability is unchecked too.", "Hall_coefficient_at_295_K_for_assumed_scattering_1e-10_m3_C": {"r²SCAN": {"equal_mean_free_paths": {"field along a": -4.86, "field along c": -167.0, "mean": -59.1}, "equal_relaxation_times": {"field along a": -1.19, "field along c": -115.0, "mean": -39.3}}, "PBEsol": {"equal_mean_free_paths": {"field along a": -5.79, "field along c": -128.0, "mean": -46.4}, "equal_relaxation_times": {"field along a": -1.06, "field along c": -80.5, "mean": -27.5}}, "LAK": {"equal_mean_free_paths": {"field along a": -4.9, "field along c": -214.0, "mean": -74.5}, "equal_relaxation_times": {"field along a": -1.04, "field along c": -150.0, "mean": -50.8}}, "HSE06": {"equal_mean_free_paths": {"field along a": -4.77, "field along c": -415.0, "mean": -141.0}, "equal_relaxation_times": {"field along a": -1.96, "field along c": -297.0, "mean": -100.0}}, "r²SCAN with spin–orbit coupling": {"equal_mean_free_paths": {"field along a": -4.78, "field along c": -197.0, "mean": -68.9}, "equal_relaxation_times": {"field along a": -1.57, "field along c": -147.0, "mean": -49.9}}}, "its_mean_for_equal_paths": {"sign": "All 5 methods with a value have it negative, though they share that assumption.", "range_across_methods_1e-10_m3_C": 94.6, "as_percent_of_their_mean_size": 120.0}, "from_that_mean": {"r²SCAN": {"sign": "as of electrons", "Hall_density_1e22_per_cm3": 0.106, "Hall_density_per_atom": 0.0321}, "PBEsol": {"sign": "as of electrons", "Hall_density_1e22_per_cm3": 0.135, "Hall_density_per_atom": 0.0409}, "LAK": {"sign": "as of electrons", "Hall_density_1e22_per_cm3": 0.0838, "Hall_density_per_atom": 0.0254}, "HSE06": {"sign": "as of electrons", "Hall_density_1e22_per_cm3": 0.0441, "Hall_density_per_atom": 0.0134}, "r²SCAN with spin–orbit coupling": {"sign": "as of electrons", "Hall_density_1e22_per_cm3": 0.0906, "Hall_density_per_atom": 0.0275}}, "by_band_in_r²SCAN_for_equal_paths": {"about": "The bands near the Fermi level, upwards in energy, but for those with next to no part. Two that a screw axis sticks together on a face of the zone count as one.", "bands": [{"percent_of_the_conductivity": 22.5, "part_of_the_mean_Hall_coefficient_1e-10_m3_C": 0.224}, {"percent_of_the_conductivity": 22.7, "part_of_the_mean_Hall_coefficient_1e-10_m3_C": -1.82}, {"percent_of_the_conductivity": 22.6, "part_of_the_mean_Hall_coefficient_1e-10_m3_C": -0.143}, {"percent_of_the_conductivity": 23.5, "part_of_the_mean_Hall_coefficient_1e-10_m3_C": -7.53}, {"percent_of_the_conductivity": 8.1, "part_of_the_mean_Hall_coefficient_1e-10_m3_C": -40.2}, {"percent_of_the_conductivity": 0.3, "part_of_the_mean_Hall_coefficient_1e-10_m3_C": -3.88}, {"percent_of_the_conductivity": 0.2, "part_of_the_mean_Hall_coefficient_1e-10_m3_C": -3.88}, {"percent_of_the_conductivity": 0.1, "part_of_the_mean_Hall_coefficient_1e-10_m3_C": -1.88}]}, "magnetoresistance": {"about": "The rise of the resistivity in a field, in % and to no finer than 0.001, for equal paths. It depends only on the field times the path. A mean is over fields and currents along x, y and z. These values have no lab check.", "transverse_mean": {"r²SCAN": {"100 T nm": 1.1, "1000 T nm": 40.0}, "PBEsol": {"100 T nm": 1.1, "1000 T nm": 47.0}, "LAK": {"100 T nm": 1.1, "1000 T nm": 42.0}, "HSE06": {"100 T nm": 1.2, "1000 T nm": 47.0}, "r²SCAN with spin–orbit coupling": {"100 T nm": 0.71, "1000 T nm": 36.0}}, "longitudinal_mean": {"r²SCAN": {"100 T nm": 0.72, "1000 T nm": 15.0}, "PBEsol": {"100 T nm": 0.57, "1000 T nm": 13.0}, "LAK": {"100 T nm": 0.78, "1000 T nm": 15.0}, "HSE06": {"100 T nm": 0.79, "1000 T nm": 12.0}, "r²SCAN with spin–orbit coupling": {"100 T nm": 0.43, "1000 T nm": 11.0}}, "in_r²SCAN_at_100_T_nm": {"field along x": {"current along x": 1.1, "current along y": 2.6, "current along z": 0.055}, "field along y": {"current along x": 2.6, "current along y": 1.1, "current along z": 0.055}, "field along z": {"current along x": 0.56, "current along y": 0.56, "current along z": 0.01}}}, "Fermi_surface": {"r²SCAN": {"rho_lambda_1e-16_ohm_m2": {"along a": 198.0, "along c": 10.2, "mean": 27.6}, "mean_speed_1e5_m_s": 8.78, "ballistic_conductance_1e15_S_m2": {"(001)": 0.505, "(100)": 0.0633, "(110)": 0.0642, "(101)": 0.419, "(111)": 0.366}}, "PBEsol": {"rho_lambda_1e-16_ohm_m2": {"along a": 140.0, "along c": 10.1, "mean": 26.4}, "mean_speed_1e5_m_s": 7.99, "ballistic_conductance_1e15_S_m2": {"(001)": 0.516, "(100)": 0.0829, "(110)": 0.0844, "(101)": 0.429, "(111)": 0.377}}, "LAK": {"rho_lambda_1e-16_ohm_m2": {"along a": 222.0, "along c": 10.2, "mean": 28.0}, "mean_speed_1e5_m_s": 9.03, "ballistic_conductance_1e15_S_m2": {"(001)": 0.502, "(100)": 0.0571, "(110)": 0.0577, "(101)": 0.416, "(111)": 0.364}}, "HSE06": {"rho_lambda_1e-16_ohm_m2": {"along a": 358.0, "along c": 10.2, "mean": 29.1}, "mean_speed_1e5_m_s": 10.7, "ballistic_conductance_1e15_S_m2": {"(001)": 0.495, "(100)": 0.0406, "(110)": 0.0425, "(101)": 0.407, "(111)": 0.355}}, "r²SCAN with spin–orbit coupling": {"rho_lambda_1e-16_ohm_m2": {"along a": 231.0, "along c": 10.2, "mean": 28.1}, "mean_speed_1e5_m_s": 8.2, "ballistic_conductance_1e15_S_m2": {"(001)": 0.502, "(100)": 0.0571, "(110)": 0.0589, "(101)": 0.415, "(111)": 0.362}}}, "at_0_K": {"Hall_coefficient_1e-10_m3_C": {"r²SCAN": {"equal_mean_free_paths": {"field along a": -4.31, "field along c": -158.0, "mean": -55.4}, "equal_relaxation_times": {"field along a": -1.18, "field along c": -118.0, "mean": -40.0}}}, "largest_change_of_a_component_with_finer_meshes_and_sheets_in_r²SCAN": {"equal_mean_free_paths": {"1e-10_m3_C": 1.8, "percent_of_the_largest_component": 1.2}, "equal_relaxation_times": {"1e-10_m3_C": 1.3, "percent_of_the_largest_component": 1.1}}}, "copper_calculated_likewise": {"Hall_coefficient_at_295_K_1e-10_m3_C": {"with_the_phonons'_scattering": {"r²SCAN": -0.399, "PBEsol": -0.389, "RPBE": -0.477}, "equal_mean_free_paths": {"r²SCAN": -0.357, "PBEsol": -0.358, "LAK": -0.35, "HSE06": -0.375}, "equal_relaxation_times": {"r²SCAN": -0.452, "PBEsol": -0.453, "LAK": -0.444, "HSE06": -0.472}}, "transverse_magnetoresistance_at_100_T_nm_percent": {"r²SCAN": 0.027, "PBEsol": 0.027, "LAK": 0.027, "HSE06": 0.028}}, "structure_in_r²SCAN": {"conventional_cell": {"lengths_A": [7.9876, 7.9876, 5.7108], "angles_deg": [90.0, 90.0, 90.0]}, "primitive_vectors_A": [[7.9876, 0.0, 0.0], [0.0, 7.9876, 0.0], [0.0, 0.0, 5.7108]], "fractional_sites": [["Pd", 0.249, 0.0, 0.0], ["Pd", 0.751, 0.0, 0.0], ["Pd", 0.0, 0.249, 0.5], ["Pd", 0.0, 0.751, 0.5], ["Te", 0.2127, 0.0, 0.5], ["Te", 0.7873, 0.0, 0.5], ["Te", 0.0, 0.2127, 0.0], ["Te", 0.0, 0.7873, 0.0], ["I", 0.236, 0.5, 0.5], ["I", 0.764, 0.5, 0.5], ["I", 0.5, 0.236, 0.0], ["I", 0.5, 0.764, 0.0]]}, "notes_on_the_results": {"doubts": ["In HSE06 the program warned of a possible lower state, with a gap or unpaired spins, though true metals can get that warning too. None was searched for.", "In r²SCAN its ρλ differs 20-fold between directions, so a polycrystal's Hall coefficient can lie far from this mean.", "In LAK, HSE06 and r²SCAN with spin–orbit coupling it conducts so poorly in some direction that the Hall components with the current or the Hall voltage along it, and so their mean, may be numerically unsure."]}, "run_times": ["r²SCAN relaxation of the crystal, with a search for lower electronic states, in our DFT code (12 atoms): 226 s on 32 vCPUs (Intel Xeon).", "r²SCAN Fermi sheets at 295 K, with their orbits in a magnetic field, in our DFT code (12 atoms): 499 s on 16 vCPUs (Intel Xeon).", "r²SCAN Fermi sheets at 0 K, with their orbits in a magnetic field, in our DFT code, 2 runs (12 atoms): 39 to 150 s each on 16 vCPUs (Intel Xeon).", "PBEsol Fermi sheets at 295 K, with their orbits in a magnetic field, in our DFT code (12 atoms): 215 s on 16 vCPUs (Intel Xeon).", "LAK Fermi sheets at 295 K, with their orbits in a magnetic field, in our DFT code (12 atoms): 133 s on 16 vCPUs (Intel Xeon).", "HSE06 Fermi sheets at 295 K, with their orbits in a magnetic field, in our DFT code (12 atoms): 111 s on 16 vCPUs (AMD EPYC).", "r²SCAN with spin–orbit coupling Fermi sheets at 295 K, with their orbits in a magnetic field, in our DFT code (12 atoms): 113 s on 16 vCPUs (AMD EPYC).", "r²SCAN Fermi sheets at 295 K, for the sum over their triangles, in our DFT code (12 atoms): 133 s on 16 vCPUs (AMD EPYC).", "PBEsol Fermi sheets at 295 K, for the sum over their triangles, in our DFT code (12 atoms): 158 s on 16 vCPUs (Intel Xeon).", "LAK Fermi sheets at 295 K, for the sum over their triangles, in our DFT code (12 atoms): 93 s on 16 vCPUs (AMD EPYC).", "HSE06 Fermi sheets at 295 K, for the sum over their triangles, in our DFT code (12 atoms): 174 s on 16 vCPUs (AMD EPYC).", "r²SCAN with spin–orbit coupling Fermi sheets at 295 K, for the sum over their triangles, in our DFT code (12 atoms): 409 s on 16 vCPUs (AMD EPYC).", "r²SCAN Fermi sheets at 0 K, for the sum over their triangles, in our DFT code (12 atoms): 108 s on 16 vCPUs (Intel Xeon)."]}